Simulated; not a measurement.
{"formula": "Li3FeAl2O6", "space_group": "C2/m", "property": "effective masses", "method": {"name": "r²SCAN+U without spin–orbit coupling or phonons, as the bare bands' conductivity masses, averaged over each edge's carriers at 300 K", "program": "The DFT code and BoltzTraP2 26.3.1"}, "notes": ["A carrier's mass is the harmonic mean over directions.", "The distance to the next band is the least at one k-point, among the states within 0.1 eV of the edge.", "The moments are held in their order, which a real crystal may have lost at 300 K. Another order, even of nearly the same energy, can halve or double a heavy mass.", "Values are capped at 50 mₑ. A heavier mass is only rough, and the interpolation's noise can make it far too light.", "These masses can depend strongly on the U, and with the same U two codes differed by a quarter in one of our tests. Real carriers in such a crystal may hop as small polarons, which are left out.", "The remaining notes are on the crystal's structure and ground state.", "In our tests on oxides, the gap in r²SCAN with a U missed measured ones by 0.5 eV on average, and was about as often too wide as too narrow.", "r²SCAN+U can choose the wrong magnetic order, or give one to a crystal that really has none."], "caution": "Some of these results are doubtful; see the notes after them.", "structure": {"cell": {"a": 4.946, "b": 8.568, "c": 5.034, "beta": 109.13}, "sites": [["Li", "2a", 0, 0, 0], ["Li", "4g", 0, 0.3312, 0], ["Fe", "2d", 0, 0.5, 0.5], ["Al", "4h", 0, 0.1666, 0.5], ["O", "4i", 0.2245, 0, 0.7204], ["O", "8j", 0.2474, 0.3257, 0.7188]], "relaxed_in": "r²SCAN+U (U = 2.5 eV on Fe)", "starting_structure": "a calculated one from the Materials Project"}, "values": {"electron_mass_mₑ": 8.5, "electron_masses_by_direction_mₑ": {"along b": 5.6, "along a": 5.7, "normal to the ab plane": "over 50"}, "electron_density_of_states_mass_mₑ": 11, "effective_density_of_conduction_states_at_300_K_per_cm3": 9.4e+20, "distance_to_the_next_conduction_band_of_its_spin_eV": 0.0, "hole_mass_mₑ": 7.1, "hole_masses_by_direction_mₑ": {"along a": 5.0, "along b": 5.0, "normal to the ab plane": 48}, "hole_density_of_states_mass_mₑ": 17, "effective_density_of_valence_states_at_300_K_per_cm3": 1.7e+21, "distance_to_the_next_valence_band_of_its_spin_eV": 0.0}, "ground_state": {"method": "r²SCAN+U", "program": "dft", "energy_above_hull_meV_per_atom": 22, "magnetic_order": "antiferromagnetic"}, "notes_on_the_results": {"notes": ["Electrons: 5.62 mₑ along b, 5.72 along a and over 2500 normal to the ab plane, with a harmonic mean of 8.50. Their density-of-states mass, with all bands and valleys, is 11.2 mₑ. At the edge's own wavevector, the next band of its spin lies 0.28 eV higher. Among the states within 0.1 eV of the edge, that vertical distance falls to zero.", "The magnetic cell is twice as large as the crystal's primitive cell. That folds the bands, so the next band can be the same one, brought from another wavevector."], "on_the_method": {"known_error": "We have no test on magnets or on bands as narrow as its electrons' and holes', whose masses depend strongly on the functional and the U, and whose real carriers often hop as small polarons."}}, "run_times": {"this_property": ["r²SCAN+U single point with band energies, 5 runs (24 atoms, 256 k-points, spin-polarised): from 12 s (bands at 93 k-points) to 53 s (bands at 320 k-points) on 16 vCPUs, summing to 2.9 min.", "BoltzTraP2, band interpolation and Boltzmann transport (24 atoms, 10 bands, 417 irreducible k-points): 10 s on 4 vCPUs (Intel Xeon).", "Together these used 47 vCPU-minutes."]}}